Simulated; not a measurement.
{"formula": "TeS2", "space_group": "R-3m", "property": "electric field gradients and quadrupole couplings", "method": {"name": "r²SCAN+rVV10", "program": "dft", "known_error": "In our tests on 74 crystals, 83 quadrupole couplings of various elements lay typically 10% from the measured ones, and within 25% four times in five, though small ones can be far off."}, "notes": ["The gradients are for atoms at rest. Vzz is the tensor's principal value of largest size. A coupling is the size of eQVzz/h, for the isotope's tabulated quadrupole moment Q (Stone, IAEA, INDC(NDS)-0833, 2021).", "Spin–orbit coupling is left out, which can move the gradients at and beside Te. In our tests it moved some heavy elements' by next to nothing, and Bi's in Bi₂Se₃ by over half."], "caution": "The crystal's structure or ground state is in some doubt; see the notes after the results.", "values": {"sites": {"Te": {"Vzz_1e21_V_per_m2": 1.31, "asymmetry": 0.0}, "S": {"Vzz_1e21_V_per_m2": -0.31, "asymmetry": 0.0, "Vzz_axis": "along c", "isotope": "33S", "quadrupole_coupling_size_MHz": 0.516, "highest_NQR_line_MHz": 0.258}}}, "structure": {"cell": {"a": 3.794, "c": 18.003}, "sites": [["Te", "3a", 0, 0, 0], ["S", "6c", 0, 0, 0.2475]], "relaxed_in": "r²SCAN+rVV10", "starting_structure": "a calculated one from the Open Quantum Materials Database"}, "ground_state": {"method": "r²SCAN+rVV10", "program": "dft", "energy_above_hull_meV_per_atom": 89, "magnetic_order": "none"}, "notes_on_the_results": {"notes": ["By Löwdin's projections, S's p orbital along the axis of Vzz holds 1.53 electrons, and the two across it 1.49 each on average. These counts move charge from anions to cations, so they compare only between sites with like neighbours, and to about 0.03 electron. In our tests an imbalance of under 0.2 electron followed the gradient poorly.", "The remaining notes are on the crystal's structure and ground state.", "Another structure of this formula, one built by analogy with a form of TeSe₂, in space group C2, whose strongest bonds, judged by their lengths, form chains, lies 37 meV per atom below the crystal.", "In r²SCAN+rVV10, a gap as narrow as this crystal's is often half the real one, or less."]}, "run_times": {"this_property": ["r²SCAN+rVV10 single point with electric field gradients (3 atoms, 500 k-points): 6 s on 4 vCPUs (AMD EPYC).", "r²SCAN+rVV10 single point (3 atoms, 500 k-points): 7 s on 4 vCPUs (AMD EPYC).", "Together these used 52 vCPU-seconds."]}}